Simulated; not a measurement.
{"formula": "FeAuZn6", "space_group": "P4/mmm", "property": "Bader charges", "method": {"name": "r²SCAN, with Bader's analysis of the density", "program": "our DFT code", "known_error": "In our tests on over 100 crystals, our DFT code's and VASP's mean charges of an element differed by 0.01 e in the median, and by about 0.3 e at most, in perchlorates, where our DFT code's match a calculation with all the electrons."}, "notes": ["Sites are numbered by element in the order of the structure's list, and are given only where an element's atoms differ by 0.05 e or more.", "A Bader charge is not an oxidation state: in a salt it's usually smaller, and in an alloy it also counts how the atoms share the space.", "Our own script averages the atoms' charges, and gives any maximum of the density on a bond between two like atoms of a non-metal or metalloid to those atoms.", "Electrons between the atoms, as in an electride, count as an atom's unless the density has a maximum there.", "The values leave out spin–orbit coupling.", "The remaining notes are on the crystal's structure and ground state.", "r²SCAN puts the magnetic metals Cr, Fe and Co too low in energy beside many of their compounds, so one that has been made can seem unstable, most of all where that element is among its competing phases.", "r²SCAN can give a metal moments that are too large, or that the real one lacks, and can choose the wrong order."], "structure": {"cell": {"a": 3.874, "c": 7.466}, "sites": [["Fe", "1a", 0, 0, 0], ["Au", "1b", 0, 0, 0.5], ["Zn", "1c", 0.5, 0.5, 0], ["Zn", "1d", 0.5, 0.5, 0.5], ["Zn", "4i", 0, 0.5, 0.2385]], "relaxed_in": "r²SCAN", "starting_structure": "a guess, made by putting other elements into a known structure and scaling its cell"}, "values": {"mean_charges_e": {"Fe": 0.12, "Au": -0.88, "Zn": 0.13}, "charges_of_unlike_sites_e": {"Zn1": -0.01, "Zn2": 0.28, "Zn3": 0.12}, "mean_basin_volumes_Å3": {"Fe": 13.1, "Au": 20.5, "Zn": 13.1}}, "ground_state": {"method": "r²SCAN", "program": "our DFT code", "energy_above_hull_meV_per_atom": 46, "magnetic_order": "antiferromagnetic"}, "run_times": {"this_property": ["Our DFT code, r²SCAN single point with Bader charges (16 atoms, 392 k-points, spin-polarised): 29 s on 16 vCPUs (AMD EPYC)."]}}